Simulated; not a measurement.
{"formula": "NbSe2Br2", "space_group": "C2/m", "property": "electric field gradients and quadrupole couplings", "method": {"name": "r²SCAN+rVV10", "program": "dft", "known_error": "In our tests on 74 crystals, 83 quadrupole couplings of various elements lay typically 10% from the measured ones, and within 25% four times in five, though small ones can be far off."}, "notes": ["The gradients are for atoms at rest. Vzz is the tensor's principal value of largest size. A coupling is the size of eQVzz/h, for the isotope's tabulated quadrupole moment Q (Stone, IAEA, INDC(NDS)-0833, 2021). A site's number counts its element's sites in the structure's order."], "caution": "Some of these results are doubtful; see the notes after them.", "structure": {"cell": {"a": 6.666, "b": 11.697, "c": 7.106, "beta": 111.7}, "sites": [["Nb", "4g", 0, 0.1256, 0], ["Se", "4i", 0.1447, 0, 0.3309], ["Se", "4i", 0.3488, 0, 0.1341], ["Br", "8j", 0.2216, 0.2083, 0.7681]], "relaxed_in": "r²SCAN+rVV10", "starting_structure": "a measured one from the Crystallography Open Database"}, "values": {"sites": {"Nb": {"Vzz_1e21_V_per_m2": 7.32, "asymmetry": 0.37, "isotope": "93Nb", "quadrupole_coupling_size_MHz": 56.6, "highest_NQR_line_MHz": 9.33}, "Se1": {"Vzz_1e21_V_per_m2": 40.2, "asymmetry": 0.23}, "Se2": {"Vzz_1e21_V_per_m2": 43.8, "asymmetry": 0.21}, "Br": {"Vzz_1e21_V_per_m2": -25.9, "asymmetry": 0.86, "Vzz_axis": "at 88° to its shortest bond (to Nb)", "isotope": "79Br", "quadrupole_coupling_size_MHz": 194, "highest_NQR_line_MHz": 108}}}, "ground_state": {"method": "r²SCAN+rVV10", "program": "dft", "energy_above_hull_meV_per_atom": 0, "magnetic_order": "none"}, "notes_on_the_results": {"notes": ["By Löwdin's projections, Br's p orbital along the axis of Vzz holds 1.93 electrons, and the two across it 1.71 each on average. These counts move charge from anions to cations, so they compare only between sites with like neighbours, and to about 0.03 electron. In our tests such counts followed large changes of a gradient, but not always those of about 10%.", "Where the asymmetry is near 1, Vzz's sign and axis say little.", "The remaining notes are on the crystal's structure and ground state.", "At its size, the gap in r²SCAN+rVV10 is typically 20 to 40% too narrow, by our tests, and can be under half the real one."]}, "run_times": {"this_property": ["r²SCAN+rVV10 single point with electric field gradients (10 atoms, 180 k-points): 9 s on 16 vCPUs (AMD EPYC).", "r²SCAN+rVV10 single point (10 atoms, 180 k-points): 13 s on 16 vCPUs (AMD EPYC).", "Together these used 5.9 vCPU-minutes."]}}